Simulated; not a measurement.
{"formula": "BaLuAgSe3", "space_group": "Cmcm", "property": "relaxed structure and formation energy", "method": {"name": "r²SCAN+rVV10", "program": "dft", "known_error": "On compounds with a large volume per atom in our tests, it missed measured formation enthalpies by 0.06 eV per atom and volumes by 1.7% on average. Its competing phases and elements may have used any of our builds. Put on one zero, their energies agreed within 0.13 meV per atom in nine of ten, but about one magnetic run in fifty ended in another state."}, "notes": ["A learned potential took the relaxation's first steps, and DFT finished it. No distortion of lower symmetry was looked for, except any that an order of spins or orbitals brings, so the crystal may be unstable against one.", "The hull is built from a list of measured and predicted phases of these elements, in the same method. Most of those were relaxed by a learned potential and then loosely by DFT, which in a few left the potential's cell as it was.", "In our tests the cohesive energies of 22 transition metals missed by 0.4 eV per atom on average, and a compound carries its elements' errors in proportion.", "A label such as Se1 counts that element's sites, in the structure's order.", "Our list of phases has no other structure of this formula, so none was compared.", "r²SCAN+rVV10 puts Cu's and Ag's filled d levels too high, so such a compound's gap is typically 0.6 to 1.1 eV too narrow, and can close."], "values": {"formation_energy_eV_per_atom": -1.755, "energy_above_hull_meV_per_atom": 0, "cohesive_energy_eV_per_atom": 4.77, "band_gap_eV": 1.58, "gap_is_direct": false, "least_direct_gap_eV": 1.89, "density_g_per_cm3": 6.99, "volume_Å3_per_atom": 26.0, "magnetic_order": "none", "dimensions_of_bonding": 3, "is_polar": false, "nearest_neighbours_Å": {"Ag–Se": 2.59, "Lu–Se": 2.85, "Ba–Se": 3.22}, "neighbours": {"Ag": "4 Se (2 at 2.59 and 2 at 2.62 Å) and 4 Lu at 3.41 Å [AgSe₄ tetrahedron, angles 107 to 113°]", "Ba": "8 Se (2 at 3.22, 4 at 3.41 and 2 at 3.51 Å)", "Lu": "6 Se (2 at 2.85 and 4 at 2.87 Å) and 4 Ag at 3.41 Å [LuSe₆ octahedron, angles 84 to 96°]", "Se1": "2 Ag at 2.62 Å, 2 Lu at 2.85 Å and 2 Ba at 3.22 Å", "Se2": "1 Ag at 2.59 Å, 2 Lu at 2.87 Å and 3 Ba (2 at 3.41 and 1 at 3.51 Å)"}, "shortest_distances_of_other_pairs_Å": {"Ag–Ba": 3.69}, "lowest_mixture_of_other_formulas": [{"formula": "BaLu2Se4", "space_group": "Pnma", "share_of_atoms": 0.583, "formation_energy_eV_per_atom": -2.249, "structure_is_from": "the Materials Project"}, {"formula": "BaAg2Se2", "space_group": "Pnma", "share_of_atoms": 0.417, "formation_energy_eV_per_atom": -1.047, "structure_is_by_analogy": true}], "energy_above_that_mixture_meV_per_atom": -7}, "structure": {"cell": {"a": 4.207, "b": 14.047, "c": 10.558}, "sites": [["Ag", "4c", 0, 0.4665, 0.25], ["Ba", "4c", 0, 0.7508, 0.25], ["Lu", "4a", 0, 0, 0], ["Se", "4c", 0, 0.0773, 0.25], ["Se", "8f", 0, 0.3647, 0.0452]], "relaxed_in": "r²SCAN+rVV10", "before_relaxation": {"source": "a calculated one, made by putting other elements into a structure from the Materials Project or the Crystallography Open Database and relaxing it with the learned potential PET-OMat", "space_group": "Cmcm", "cell": {"a": 4.254, "b": 14.267, "c": 10.668}, "sites": [["Ag", "4c", 0, 0.4682, 0.25], ["Ba", "4c", 0, 0.7523, 0.25], ["Lu", "4a", 0, 0, 0], ["Se", "4c", 0, 0.0776, 0.25], ["Se", "8f", 0, 0.3664, 0.0456]]}}, "notes_on_the_results": {"notes": ["Through its 4 Se, Ag shares edges with 3 Ba and 4 Lu, and corners with 2 Ag (Ag–Se–Ag 107°) and 4 Ba. Through its 8 Se, Ba shares faces with 2 Ba, edges with 3 Ag, 4 Ba and 6 Lu, and corners with 4 Ag and 4 Lu. Through its 6 Se, Lu shares edges with 4 Ag, 6 Ba and 2 Lu, and corners with 4 Ba and 2 Lu (Lu–Se–Lu 135°).", "The formation energy is relative to fcc Ag, bcc Ba, hcp Lu (ferromagnetic in r²SCAN+rVV10, unlike the real metal; the moments lower that metal by about 25 meV per Lu atom) and trigonal Se.", "The relaxed crystal is itself among the listed phases, one built by analogy with a form of BaYAgSe₃.", "No moments survive from a start with parallel spins.", "The band gap is indirect, from Γ to the zone-boundary point k = (0, 1, 0). The least direct gap lies at the zone-boundary point k = (0, 1, 0). Here k is in the reciprocal axes of the conventional cell."]}, "run_times": {"relaxation_and_ground_state": ["r²SCAN+rVV10 single point, 2 runs (12 atoms): 16 s (48 k-points, spin-polarised) and 26 s (144 k-points) on 4 vCPUs.", "r²SCAN+rVV10 relaxation (12 atoms, 48 k-points, 5 steps): 14 s on 4 vCPUs (AMD EPYC 9R45).", "r²SCAN+rVV10 single point with band energies, 2 runs (12 atoms, 48 k-points): 20 s (bands at 8 k-points) and 42 s (bands at 52 k-points) on 4 vCPUs.", "Together these used 7.9 vCPU-minutes."]}}